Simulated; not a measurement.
{"material": "amorphous HfO₂", "defect": "interstitial O", "method": "These results are calculated by density functional theory, in the hybrid HSE06 unless a key names another functional. The film is modelled by 6 periodic cells, with no surface, which were chosen from 12 for a low energy and a wide gap. First the learned potential PET-MAD-S 1.6 quenched them from the melt at about 70 K/ps, with springs to keep hot anions from pairing. r²SCAN then aged each by keeping whichever of over 100 local disturbances lowered it, and r²SCAN+rVV10 relaxed it to zero stress. Plain r²SCAN then relaxed its atoms once more. Each site is a random hollow of a cell. The film only relaxes about the defect, and isn't melted or annealed with it. The search can move the defect by a bond or more, and to another place at each charge. Our plane-wave PAW DFT code relaxed each charge at fixed volume and spin, first in r²SCAN (500 eV) from distorted starts and from the neighbouring charges' structures, and then in HSE06 (450 eV) from the best of those, at Γ. Spin–orbit coupling and zero-point motion are left out. Charged cells have Kumagai and Oba's correction, and vertical levels that of Gake et al., both in our own code, with the film's dielectric constants from perturbation theory in r²SCAN, at Γ in one to three of its cells.", "known_error": "In our tests, mostly on vacancies, H and main-group guests in oxides and nitrides, a site's thermodynamic level in HSE06 moved by 0.05 eV in VASP at the same structures (root mean square), by 0.2 in a cell four times as large, and by 0.2 with 60% more starts, which moved a mean of six sites by 0.1. Most hardly moved, and a few by 1 eV or more. Those starts moved HSE06's vertical levels by 0.4 eV, and formation energies in both HSE06 and r²SCAN by 0.2, apart from two sites in Si₃N₄. Where we compared them, HSE06's gaps of such cells lay from about 1.5 eV under measured ones (SiO₂ and AlN) to about 1 over (Nb₂O₅), so whether a level near an edge is in a real film's gap isn't settled.", "check_against_measurements": "In HSE06, eleven vertical levels in amorphous oxides were 0.9 eV from measured absorption, photoemission and detrapping energies (root mean square), which misses our bar of 0.6, though an absorption also has the attraction that these leave out. The error in a change was 1.2 eV, against 2.1 for predicting none. HSE06's thermodynamic levels in two silicate glasses failed against redox potentials in melts: under 80% of pairs were in order, and changes were worse than predicting none. A melt compensates each charge and these cells don't, and the errors follow the defect's charge, by about 1 eV for each unit.", "definitions": "A level is the Fermi level at which two relaxed charges are equal in energy, whatever barrier lies between them. A vertical level keeps the atoms of its first charge, and has no attraction between electron and hole. Each method's edges are its own highest filled and lowest empty levels of the same cell with nothing added. They can be tail states, and they and the film's own traps can lie on the miscoordinated atoms that a fast quench leaves. U is the level at which a charge gains an electron less that at which it loses one. It is given only at sites where every carrier is on or beside the defect, so its mean needn't be the difference of the mean levels. A carrier counts as spread if under about half of it lies in a sphere of 15 atoms' volume. So small a cell can't hold a shallow, hydrogen-like state. A state with no unpaired electron is spin-restricted. Each method has its own state of each charge, which is the lowest that it found, except that one with a spread carrier has to be 0.7 eV lower to count, and one with a carrier trapped elsewhere 0.5 eV. Charges that weren't tried can be lower, as the film itself can trap further carriers. A bond is any contact within 0.45 Å of the covalent radii's sum that no third atom bridges at over 80°. Formation energies have the Fermi level at the method's own valence edge, and exchange atoms with O₂ molecules. They leave out what the glass itself gained, where undoing the defect shows a gain. An atom's spin or share is that in its Voronoi cell.", "charges_tried": ["+1", "0", "−1", "−2"], "site": "5 of 6", "place_angstrom": [1.8, 8.41, 6.69], "the_host_cells_atoms_by_number_of_bonds_in_r2scan": {"Hf": {"5": 1, "6": 17, "7": 16, "8": 1, "9": 1}, "O": {"2": 2, "3": 48, "4": 22}}, "structure_before_relaxing_made_from_the_r2scan_host": {"lattice_angstrom": [[11.121, 0.202, -0.323], [0.203, 11.042, -0.149], [-0.323, -0.149, 10.817]], "positions_angstrom": {"Hf1": [4.98, 5.27, 3.17], "Hf2": [10.66, 5.91, 9.07], "Hf3": [10.78, 9.32, 4.62], "Hf4": [8.72, 0.39, 9.89], "Hf5": [2.32, 7.56, 9.04], "Hf6": [1.1, 0.61, 3.82], "Hf7": [5.89, 2.84, 9.09], "Hf8": [9.4, 3.11, 7.99], "Hf9": [2.0, 3.44, 8.98], "Hf10": [10.93, 4.09, 4.29], "Hf11": [3.6, 10.79, 1.56], "Hf12": [7.27, 9.58, 3.83], "Hf13": [7.41, 6.51, 8.43], "Hf14": [3.95, 2.83, 0.96], "Hf15": [3.06, 3.45, 5.33], "Hf16": [5.07, 8.08, 0.46], "Hf17": [4.77, 7.04, 6.09], "Hf18": [9.9, 5.91, 1.85], "Hf19": [1.32, 6.04, 6.31], "Hf20": [1.15, 1.34, 0.29], "Hf21": [9.69, 2.65, 1.61], "Hf22": [2.74, 8.35, 3.7], "Hf23": [10.43, 8.99, 8.41], "Hf24": [6.66, 0.23, 1.15], "Hf25": [2.11, 5.66, 0.87], "Hf26": [8.87, 1.4, 5.24], "Hf27": [3.83, 10.67, 5.91], "Hf28": [0.79, 0.04, 7.75], "Hf29": [7.2, 9.42, 6.94], "Hf30": [5.41, 1.33, 4.02], "Hf31": [8.52, 8.48, 0.38], "Hf32": [6.93, 5.32, 0.62], "Hf33": [4.43, 10.72, 9.2], "Hf34": [6.43, 3.91, 5.71], "Hf35": [0.59, 8.79, 1.26], "Hf36": [8.18, 6.65, 5.09], "O37": [8.67, 4.35, 1.07], "O38": [10.14, 7.97, 1.64], "O39": [5.57, 1.1, 10.1], "O40": [9.6, 5.77, 3.84], "O41": [1.12, 7.64, 5.08], "O42": [0.56, 7.69, 10.29], "O43": [5.56, 6.47, 1.66], "O44": [5.19, 10.17, 0.38], "O45": [9.01, 8.42, 4.2], "O46": [1.25, 2.38, 4.8], "O47": [3.94, 3.25, 9.78], "O48": [5.96, 7.8, 7.59], "O49": [0.91, 9.47, 3.23], "O50": [6.46, 4.76, 9.46], "O51": [1.7, 5.43, 9.55], "O52": [2.92, 0.15, 7.9], "O53": [0.31, 6.98, 7.92], "O54": [10.58, -0.02, 9.11], "O55": [3.12, 10.57, 3.61], "O56": [3.07, 6.75, 7.3], "O57": [9.07, 7.45, 9.44], "O58": [3.5, 6.95, 0.02], "O59": [9.49, 2.67, 3.74], "O60": [3.82, 1.52, 5.39], "O61": [0.0, 3.83, 8.78], "O62": [4.81, 3.33, 3.99], "O63": [5.56, 10.47, 4.6], "O64": [1.73, 7.18, 2.15], "O65": [0.06, 5.55, 0.54], "O66": [4.97, 1.23, 2.02], "O67": [7.13, 9.21, 1.81], "O68": [4.55, 5.03, 5.66], "O69": [10.21, 1.58, 6.78], "O70": [8.44, 3.38, 6.28], "O71": [6.57, 8.01, 5.03], "O72": [6.51, 7.24, 10.26], "O73": [10.36, 2.31, -0.39], "O74": [5.53, 10.49, 7.42], "O75": [10.8, 5.14, 6.0], "O76": [7.87, 2.03, 8.84], "O77": [2.0, 3.34, 0.27], "O78": [7.16, 0.42, 3.14], "O79": [8.53, 7.67, 6.91], "O80": [7.39, 10.06, 10.35], "O81": [1.75, 4.89, 4.66], "O82": [3.7, 8.69, 5.56], "O83": [8.36, -1.0, 8.35], "O84": [6.99, 5.67, 6.59], "O85": [2.42, 1.56, 2.18], "O86": [3.38, 4.58, 2.01], "O87": [4.05, 6.82, 4.01], "O88": [1.18, 1.61, 9.02], "O89": [6.84, 5.29, 4.09], "O90": [5.77, 3.83, 1.31], "O91": [3.92, 8.78, 2.04], "O92": [2.39, 3.99, 7.09], "O93": [8.87, 5.04, 8.53], "O94": [8.27, 1.39, 0.86], "O95": [10.12, 9.84, -0.04], "O96": [8.08, 10.58, 5.48], "O97": [11.11, 1.24, 1.8], "O98": [1.44, 9.28, 8.47], "O99": [1.82, 10.35, 0.72], "O100": [5.49, 3.0, 7.24], "O101": [10.67, 9.74, 6.53], "O102": [1.69, 10.79, 5.66], "O103": [6.91, 2.06, 5.01], "O104": [10.45, 11.26, 4.11], "O105": [3.31, 0.96, -0.1], "O106": [8.13, 6.72, 1.45], "O107": [3.96, 8.71, 9.39], "O108": [11.02, 4.19, 2.27], "O109": [1.8, 8.41, 6.69]}}, "gap_in_hse06_ev": 5.72, "gap_in_r2scan_ev": 4.56, "levels": [{"charges": "+1/0", "above_valence_edge_in_hse06_ev": 0.88, "below_conduction_edge_in_hse06_ev": 4.83, "above_valence_edge_in_r2scan_ev": 0.21}, {"charges": "0/−1", "above_valence_edge_in_hse06_ev": 2.09, "below_conduction_edge_in_hse06_ev": 3.62, "above_valence_edge_in_r2scan_ev": 1.09}, {"charges": "−1/−2", "above_valence_edge_in_hse06_ev": 1.75, "below_conduction_edge_in_hse06_ev": 3.96, "above_valence_edge_in_r2scan_ev": 1.04}, {"charges": "0/−2", "above_valence_edge_in_hse06_ev": 1.92, "below_conduction_edge_in_hse06_ev": 3.79, "above_valence_edge_in_r2scan_ev": 1.07}], "vertical_levels": [{"from_charge": "+1", "to_charge": "0", "above_valence_edge_in_hse06_ev": 2.65, "below_conduction_edge_in_hse06_ev": 3.07}, {"from_charge": "−1", "to_charge": "−2", "above_valence_edge_in_hse06_ev": 3.54, "below_conduction_edge_in_hse06_ev": 2.18}, {"from_charge": "−2", "to_charge": "−1", "above_valence_edge_in_hse06_ev": 0.37, "below_conduction_edge_in_hse06_ev": 5.35}], "u_by_charge_in_hse06_ev": {"0": 1.21, "−1": -0.34}, "states_in_hse06": [{"charge": "+1", "unpaired_electrons": 1, "carriers": "on or beside the defect", "lowest_of_the_charges_tried_at_fermi_levels": "below 0.88 eV", "formation_energy_in_hse06_ev": 0.09, "formation_energy_in_r2scan_ev": 0.58, "correction_included_in_hse06_ev": 0.15, "bonds_of_the_added_O": "O at 1.43, Hf at 2.17, Hf at 2.23, Hf at 2.23 Å", "O_atoms_that_moved_over_1.2_angstrom_and_may_have_moved_the_defect": 2, "new_bonds_between_anions": ["O98–O109 at 1.43 Å"], "atoms_with_most_spin": [{"atom": "O52", "spin": 0.79, "from_the_added_atom_angstrom": 2.7, "bonds": "Hf at 2.24, Hf at 2.26, Hf at 2.38 Å"}, {"atom": "O47", "spin": 0.18, "from_the_added_atom_angstrom": 4.7, "bonds": "Hf at 2.08, Hf at 2.14, Hf at 2.16 Å"}], "other_minima": [{"uncorrected_energy_over_this_in_hse06_ev": 0.05, "unpaired_electrons": 1}], "unpaired_electrons_tried_in_either_method": [1, 3], "starts": {"HSE06": 2, "r²SCAN": 23}, "largest_force_ev_per_angstrom": 0.028, "relaxed_positions_of_atoms_that_moved_over_0.15_angstrom": {"Hf9": [2.08, 3.3, 8.97], "Hf23": [10.12, 8.83, 8.18], "Hf28": [0.52, 0.09, 7.69], "Hf29": [7.02, 9.46, 6.9], "Hf33": [4.43, 10.83, 9.33], "O39": [5.6, 1.15, 10.28], "O42": [0.59, 7.91, 10.11], "O47": [3.97, 3.44, 10.01], "O52": [3.83, 1.76, 8.49], "O54": [10.49, -0.33, 8.96], "O73": [10.36, 2.16, -0.44], "O74": [5.37, 10.55, 7.44], "O83": [8.18, -1.02, 8.33], "O90": [5.78, 3.88, 1.49], "O95": [10.04, 9.93, 0.12], "O98": [1.9, 9.38, 8.01], "O100": [5.56, 3.15, 7.17], "O102": [1.69, 10.93, 5.7], "O109": [2.83, 10.46, 7.92]}}, {"charge": "0", "unpaired_electrons": 0, "carriers": "on or beside the defect", "lowest_of_the_charges_tried_at_fermi_levels": "above 0.88 eV and below 1.92 eV", "formation_energy_in_hse06_ev": 0.98, "formation_energy_in_r2scan_ev": 0.79, "bonds_of_the_added_O": "Hf at 2.02, Hf at 2.03, Hf at 2.10 Å", "O_atoms_that_moved_over_1.2_angstrom_and_may_have_moved_the_defect": 2, "new_bonds_between_anions": ["O47–O52 at 1.47 Å"], "other_minima": [{"uncorrected_energy_over_this_in_hse06_ev": 0.09, "unpaired_electrons": 0}], "unpaired_electrons_tried_in_either_method": [0, 2], "starts": {"HSE06": 3, "r²SCAN": 25}, "largest_force_ev_per_angstrom": 0.022, "relaxed_positions_of_atoms_that_moved_over_0.15_angstrom": {"Hf14": [3.81, 2.87, 1.34], "Hf34": [6.6, 3.97, 5.76], "O47": [4.07, 3.26, 9.99], "O52": [3.85, 2.31, 8.89], "O62": [4.36, 3.21, 3.59], "O68": [4.62, 4.9, 5.5], "O86": [3.3, 4.77, 1.96], "O90": [5.71, 3.91, 1.45], "O100": [5.74, 3.0, 7.2], "O103": [6.92, 2.29, 4.73], "O109": [3.05, 11.11, 7.72]}}, {"charge": "−1", "unpaired_electrons": 1, "carriers": "on or beside the defect", "formation_energy_in_hse06_ev": 3.07, "formation_energy_in_r2scan_ev": 1.88, "correction_included_in_hse06_ev": 0.01, "bonds_of_the_added_O": "Hf at 2.00, Hf at 2.04, Hf at 2.08 Å", "O_atoms_that_moved_over_1.2_angstrom_and_may_have_moved_the_defect": 2, "atoms_with_most_spin": [{"atom": "O52", "spin": 0.66, "from_the_added_atom_angstrom": 2.5, "bonds": "Hf at 2.16, Hf at 2.19, Hf at 2.28 Å"}, {"atom": "O47", "spin": 0.31, "from_the_added_atom_angstrom": 4.4, "bonds": "Hf at 2.13, Hf at 2.15, Hf at 2.21 Å"}], "unpaired_electrons_tried_in_either_method": [1], "starts": {"HSE06": 1, "r²SCAN": 24}, "largest_force_ev_per_angstrom": 0.028, "relaxed_positions_of_atoms_that_moved_over_0.15_angstrom": {"Hf9": [2.15, 3.33, 9.0], "Hf14": [3.86, 2.91, 1.27], "Hf33": [4.36, 10.91, 9.2], "Hf34": [6.63, 3.98, 5.76], "O42": [0.62, 7.56, 10.34], "O47": [4.04, 3.46, 10.14], "O52": [3.85, 2.0, 8.61], "O54": [10.44, 0.01, 9.02], "O62": [4.4, 3.23, 3.65], "O68": [4.64, 4.95, 5.51], "O84": [7.14, 5.72, 6.58], "O86": [3.32, 4.76, 1.98], "O90": [5.79, 3.91, 1.56], "O95": [10.16, 9.75, -0.17], "O98": [1.28, 9.25, 8.57], "O100": [5.7, 3.12, 7.2], "O103": [6.92, 2.26, 4.77], "O109": [2.99, 10.94, 7.7]}}, {"charge": "−2", "unpaired_electrons": 0, "lowest_of_the_charges_tried_at_fermi_levels": "above 1.92 eV", "formation_energy_in_hse06_ev": 4.82, "formation_energy_in_r2scan_ev": 2.92, "correction_included_in_hse06_ev": 0.18, "bonds_of_the_added_O": "Hf at 1.99, Hf at 2.04, Hf at 2.06 Å", "O_atoms_that_moved_over_1.2_angstrom_and_may_have_moved_the_defect": 2, "unpaired_electrons_tried_in_either_method": [0], "starts": {"HSE06": 2, "r²SCAN": 12}, "largest_force_ev_per_angstrom": 0.029, "relaxed_positions_of_atoms_that_moved_over_0.15_angstrom": {"Hf2": [10.76, 5.76, 9.04], "Hf7": [5.62, 2.81, 9.09], "Hf8": [9.49, 2.99, 8.07], "Hf9": [2.26, 3.24, 9.02], "Hf14": [3.9, 2.95, 1.27], "Hf23": [10.21, 8.93, 8.33], "Hf33": [4.32, 10.99, 9.17], "Hf34": [6.65, 3.98, 5.76], "O42": [0.71, 7.44, 10.43], "O47": [4.04, 3.63, 10.25], "O52": [3.87, 1.91, 8.5], "O54": [10.3, 0.04, 8.89], "O61": [0.13, 3.7, 8.75], "O62": [4.45, 3.25, 3.72], "O68": [4.64, 5.0, 5.51], "O83": [8.15, -1.07, 8.38], "O84": [7.29, 5.67, 6.59], "O86": [3.32, 4.77, 2.03], "O88": [1.18, 1.47, 9.09], "O90": [5.82, 3.92, 1.64], "O95": [10.19, 9.7, -0.26], "O98": [1.15, 9.22, 8.65], "O100": [5.66, 3.25, 7.21], "O103": [6.91, 2.22, 4.83], "O105": [3.33, 1.09, 0.04], "O107": [3.85, 8.83, 9.4], "O109": [2.92, 10.79, 7.7]}}]}